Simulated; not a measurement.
{"subject": "A step of wet etching: the Si–H bond of SiHF₂–H, attacked in water by HF₂⁻, with 3 further water molecules", "context": "The molecule can be a dissolved product of etching. The etchant is met in buffered and dilute HF. Clusters and etchants are crossed systematically, so this needn't be a workable etch, and one step's rate isn't a film's etch rate.", "cluster_smiles": "F[SiH:1](F)[H:2]", "etchant_smiles": "[F-:3].F", "numbered_atoms": "1 is the centre, 2 leaves it, and 3 or an atom like it attacks. Protons on N, O, S and halogens are free to move, so the names are of the starting forms.", "total_charge": -1, "method": {"search": "A learned potential (OrbMol-v2), with a correction for the solvent that we fitted to DFT, searched at random for the complexes, intermediates and saddles, with protons passing directly or by way of the other molecules. It kept only paths on which the named etchant breaks the named bond, though a water may bind the centre too, and which leave the cluster's other bonds whole. So an attack by another of the molecules, on another bond or on a capping group may be faster. Most of that search ran on a quicker network that we taught to copy the potential, which then refined the lowest. All structures are closed shells, so no path by way of radicals, or of the solid's own electrons and holes, was searched.", "structures_and_vibrations": "B3LYP-D4 in PySCF, in a C-PCM continuum of water with SMD's radii (but at least 2 Å for metals), then converged the lowest candidates, followed each saddle downhill to both its ends by relaxations in short steps, and gave the vibrations, by differences of its forces. Its basis is def2-SVP on H to F, and def2-TZVP on heavier atoms without the main groups' f functions, with diffuse functions on N, chalcogens and halogens. Every structure, vibration and energy here is from DFT or beyond. ", "energies": "Final energies are single points by PySCF, in the def2-TZVPD basis with density fitting, in SMD's continuum of water at 25 °C, with SMD18's radii for Br and I and at least 2 Å for each metal. Elements past Kr have def2's scalar-relativistic core potentials, and there is no other relativity, no spin–orbit coupling and no counterpoise correction. The second continuum is C-PCM, with 1.2 times the van der Waals radii (1.32 Å for H, and at least 2.4 Å for metals) and no surface tensions. The values in a vacuum are on the same structures. There most ions with two or more negative charges don't bind their last electrons, which only the basis holds in. CCSD(T) is a composite estimate of its basis limit in a vacuum, with ωB97M-V's solvation energy added: Hartree–Fock in quadruple zeta, MP2's correlation extrapolated from triple and quadruple zeta (both by PySCF), and Psi4's DLPNO-CCSD(T) less its local MP2 in triple zeta, with its normal cut-offs, but for a tight one on pairs and looser ones on triples. The bases are jun-cc-pV(n+d)Z for H, B to F and Al to Cl, cc-pwCVnZ for the d block, and aug-cc-pwCVnZ less its highest diffuse shell for the heavier p block, with core potentials from Cu on. The d block's outer cores and the heavier p block's d shells are correlated, and other cores are frozen. On 14 small reactions of ours, the local approximation was 0.014 eV (0.6% of their mean size) from canonical CCSD(T) on average, and at most 0.04 eV (3%), and bound every complex a little too weakly.", "charges_and_bond_orders": "Charges, Wiberg's bond orders (both in intrinsic atomic orbitals) and frontier levels are ωB97M-V's in SMD. Atoms are numbered by their lines in that point's own structure, and angles are in degrees.", "free_energies": "A free energy adds to each method's energy the zero-point and thermal terms of a rigid rotor and harmonic oscillator, with Grimme's free-rotor entropy for soft modes, at 1 mol/L. Each state is the lowest arrangement that was found for it, with no symmetry number or entropy of conformers, so values are for one bond. Changes of conformer and of hydrogen bonds, the moves of protons away from an intermediate's centre or within the reactants' and products' complexes, and a metal's uptake of water are all taken to be fast.", "barriers_and_rates": "The barrier is the largest rise in free energy along the path, from the separate reactants, their complex, or any intermediate that is reached before that rise's top. B3LYP-D4, with estimated thermal terms, judges which minima off the path are so reached. But where such a minimum seemed deep enough to raise the barrier, and its way in lay within about 30 kJ/mol of that top, ωB97M-V at 25 °C settles it for all methods. Every method's barrier is along the path that is lowest by ωB97M-V, which needn't be its own lowest. Rates are Eyring's, with no tunnelling or recrossing. The continuum is that of pure water at 25 °C at every temperature, which is a rough stand-in for a hot or concentrated bath, and its own entropy is counted in the energy. Bringing molecules together costs a gas's entropy here, so a barrier from the separate reactants probably grows too fast with temperature, by roughly 15 kJ/mol in 100 K, and these rates give no reliable activation energy."}, "known_errors": "These calculations missed their check against measurements, in every method. On 31 measured rates of molecules in water, ωB97M-V's barriers are 13 kJ/mol (17%) off on average, which is over a hundredfold in rate. It orders 49 of 53 clearly different pairs of molecules' rates rightly, but its differences are about as far off as the measured ones are large. Against 19 etch rates of Si, Ge and their compounds, each taken as one site's barrier, it's 27 kJ/mol (30%) off, and orders only 16 of 21 clear pairs rightly, so it doesn't predict selectivities. Its 22 activation energies are 30 kJ/mol (51%) too low on average. No molecule tested an oxidation, fluoride's attack on Si, or any bond of Si or Ge but Si–O, and nothing tested HfO₂, ZrO₂, a low-k film or any III–V compound but AlN. For Si–Si and Si–H bonds, ωB97M-V's barriers are 4 kJ/mol (5%) off on average against five etch rates of silicon, in baths with no oxidant. In our own tests, three new searches in place of the one, with an earlier and less thorough way of following them up, moved 102 barriers by 4 kJ/mol (6%) on average, 13 of them by over 10, and by at most 26. Converging and vibrating the structures again in a triple-zeta basis on every atom moved 21 smaller cases' barriers by 1.2 kJ/mol (1.4%) on average, and by at most 4. The forces leave out the grid's response. Adding it, on a finer grid, moved 34 structures' free energies by 0.3 kJ/mol on average (0.4% of a typical barrier), and by at most 3.", "separate_reactants": {"about": "The zero of every level is the cluster alone at 1 mol/L, and the etchant together with its waters at 1 mol/L, each in the continuum. The etchant's waters are arranged as in a further search, for forms with fewer hydrogen bonds, whose softer vibrations lower the free energy. ", "cluster": {"centre": "Si2", "centre's_charge": 1.54, "centre's_neighbours": [{"atoms": "Si2–H4", "group": "H, which leaves", "length_ang": 1.468, "bond_order": 0.89, "charge": -0.19}, {"atoms": "Si2–F1", "group": "F", "length_ang": 1.61, "bond_order": 0.64, "charge": -0.59, "hydrogen_bonds_accepted": 0, "angle_from_the_leaving_atom": 108}, {"atoms": "Si2–F3", "group": "F", "length_ang": 1.611, "bond_order": 0.64, "charge": -0.59, "hydrogen_bonds_accepted": 0, "angle_from_the_leaving_atom": 108}, {"atoms": "Si2–H5", "group": "H", "length_ang": 1.468, "bond_order": 0.89, "charge": -0.19, "angle_from_the_leaving_atom": 117}], "highest_filled_eV": -12.052, "lowest_empty_eV": 1.12}, "etchant_with_its_waters": {"molecules": "HF₂⁻ + 3 H₂O", "highest_filled_eV": -11.33, "imaginary_modes_counted_as_real_per_cm": ["52i"]}}, "mechanism": "associative: the centre takes a new group, and the bond breaks afterwards", "lowest_path_found": [{"point": "the reactants' complex", "molecules": "SiH₂F₂ + HF₂⁻ + 3 H₂O", "free_energy_at_25_C_kJ_per_mol": {"ωB97M-V": 37.3, "PBE0-D3(BJ)": 38.7, "r²SCAN-D4": 34.6, "LC-ωPBE-D3(BJ)": 41.1, "CCSD(T)": 45.3, "ωB97M-V in C-PCM": 31.5}, "energy_without_thermal_terms_by_ωB97M-V_kJ_per_mol": -20.9, "centre": "Si2", "centre's_charge": 1.48, "centre's_neighbours": [{"atoms": "Si2–H4", "group": "H, which leaves", "length_ang": 1.459, "bond_order": 0.88, "charge": -0.2}, {"atoms": "Si2–F1", "group": "F", "length_ang": 1.631, "bond_order": 0.6, "charge": -0.6, "hydrogen_bonds_accepted": 0, "angle_from_the_leaving_atom": 106}, {"atoms": "Si2–F3", "group": "F", "length_ang": 1.63, "bond_order": 0.6, "charge": -0.6, "hydrogen_bonds_accepted": 0, "angle_from_the_leaving_atom": 108}, {"atoms": "Si2–H10", "group": "H", "length_ang": 1.459, "bond_order": 0.88, "charge": -0.19, "angle_from_the_leaving_atom": 126}]}, {"point": "held point 1", "what": "No lower saddle was found for this part, in which Si2–F5 forms. In its place this is the structure relaxed with Si2–F5 held apart, from which DFT falls to the bonded side when it's let go.", "force_left_on_that_bond_eV_per_ang": 0.11, "free_energy_at_25_C_kJ_per_mol": {"ωB97M-V": 35.1, "PBE0-D3(BJ)": 33.3, "r²SCAN-D4": 29.8, "LC-ωPBE-D3(BJ)": 36.8, "CCSD(T)": 39.7, "ωB97M-V in C-PCM": 34.0}, "energy_without_thermal_terms_by_ωB97M-V_kJ_per_mol": -20.6, "note": "By ωB97M-V, with the thermal terms, it lies under a neighbouring minimum, and so is no barrier from that side.", "centre": "Si2", "centre's_charge": 1.52, "centre's_neighbours": [{"atoms": "Si2–H4", "group": "H, which leaves", "length_ang": 1.466, "bond_order": 0.89, "charge": -0.18}, {"atoms": "Si2–F1", "group": "F", "length_ang": 1.614, "bond_order": 0.63, "charge": -0.59, "hydrogen_bonds_accepted": 0, "angle_from_the_leaving_atom": 108}, {"atoms": "Si2–F3", "group": "F", "length_ang": 1.609, "bond_order": 0.64, "charge": -0.58, "hydrogen_bonds_accepted": 0, "angle_from_the_leaving_atom": 109}, {"atoms": "Si2–F5", "group": "F", "length_ang": 3.276, "bond_order": 0, "charge": -0.63, "hydrogen_bonds_accepted": 2, "angle_from_the_leaving_atom": 71}, {"atoms": "Si2–H10", "group": "H", "length_ang": 1.466, "bond_order": 0.89, "charge": -0.19, "angle_from_the_leaving_atom": 118}]}, {"point": "intermediate 1", "what": "an adduct", "molecules": "SiH₂F₃⁻ + HF + 3 H₂O", "free_energy_at_25_C_kJ_per_mol": {"ωB97M-V": 0.4, "PBE0-D3(BJ)": 1.5, "r²SCAN-D4": -4.6, "LC-ωPBE-D3(BJ)": 5.8, "CCSD(T)": 7.3, "ωB97M-V in C-PCM": -0.1}, "energy_without_thermal_terms_by_ωB97M-V_kJ_per_mol": -71.7, "centre": "Si2", "centre's_charge": 1.48, "centre's_neighbours": [{"atoms": "Si2–H4", "group": "H, which leaves", "length_ang": 1.477, "bond_order": 0.87, "charge": -0.22}, {"atoms": "Si2–F1", "group": "F", "length_ang": 1.755, "bond_order": 0.45, "charge": -0.64, "hydrogen_bonds_accepted": 1, "angle_from_the_leaving_atom": 90}, {"atoms": "Si2–F3", "group": "F", "length_ang": 1.745, "bond_order": 0.46, "charge": -0.64, "hydrogen_bonds_accepted": 1, "angle_from_the_leaving_atom": 91}, {"atoms": "Si2–F5", "group": "F", "length_ang": 1.663, "bond_order": 0.56, "charge": -0.59, "hydrogen_bonds_accepted": 1, "angle_from_the_leaving_atom": 116}, {"atoms": "Si2–H10", "group": "H", "length_ang": 1.478, "bond_order": 0.86, "charge": -0.24, "angle_from_the_leaving_atom": 127}]}, {"point": "saddle 1", "what": "Between the two ends of its descents, Si2–F6 forms and H11 moves from F6 to O9.", "unstable_mode_per_cm": "204i", "that_mode_mostly_changes": ["F6–H11", "Si2–F6", "O9–H11"], "free_energy_at_25_C_kJ_per_mol": {"ωB97M-V": 26.3, "PBE0-D3(BJ)": 29.3, "r²SCAN-D4": 17.9, "LC-ωPBE-D3(BJ)": 32.3, "CCSD(T)": 43.8, "ωB97M-V in C-PCM": 27.9}, "energy_without_thermal_terms_by_ωB97M-V_kJ_per_mol": -44.9, "note": "By ωB97M-V, with the thermal terms, it lies under a neighbouring minimum, and so is no barrier from that side.", "centre": "Si2", "centre's_charge": 1.49, "centre's_neighbours": [{"atoms": "Si2–H4", "group": "H, which leaves", "length_ang": 1.491, "bond_order": 0.79, "charge": -0.29}, {"atoms": "Si2–F1", "group": "F", "length_ang": 1.728, "bond_order": 0.47, "charge": -0.68, "hydrogen_bonds_accepted": 0, "angle_from_the_leaving_atom": 90}, {"atoms": "Si2–F3", "group": "F", "length_ang": 1.688, "bond_order": 0.51, "charge": -0.65, "hydrogen_bonds_accepted": 0, "angle_from_the_leaving_atom": 99}, {"atoms": "Si2–F5", "group": "F", "length_ang": 1.78, "bond_order": 0.42, "charge": -0.64, "hydrogen_bonds_accepted": 1, "angle_from_the_leaving_atom": 88}, {"atoms": "Si2–F6", "group": "F", "length_ang": 2.218, "bond_order": 0.2, "charge": -0.6, "hydrogen_bonds_accepted": 1, "angle_from_the_leaving_atom": 81}, {"atoms": "Si2–H10", "group": "H", "length_ang": 1.485, "bond_order": 0.81, "charge": -0.28, "angle_from_the_leaving_atom": 161}], "other_changing_bonds": [{"atoms": "F6–H11", "length_ang": 1.177, "bond_order": 0.37}, {"atoms": "O9–H11", "length_ang": 1.174, "bond_order": 0.45}]}, {"point": "intermediate 2", "what": "an adduct", "molecules": "SiH₂F₄²⁻ + H₃O⁺ + 2 H₂O", "free_energy_at_25_C_kJ_per_mol": {"ωB97M-V": 30.6, "PBE0-D3(BJ)": 33.1, "r²SCAN-D4": 20.0, "LC-ωPBE-D3(BJ)": 36.8, "CCSD(T)": 49.0, "ωB97M-V in C-PCM": 36.8}, "energy_without_thermal_terms_by_ωB97M-V_kJ_per_mol": -52.8, "centre": "Si2", "centre's_charge": 1.5, "centre's_neighbours": [{"atoms": "Si2–H4", "group": "H, which leaves", "length_ang": 1.514, "bond_order": 0.73, "charge": -0.32}, {"atoms": "Si2–F1", "group": "F", "length_ang": 1.731, "bond_order": 0.47, "charge": -0.68, "hydrogen_bonds_accepted": 0, "angle_from_the_leaving_atom": 91}, {"atoms": "Si2–F3", "group": "F", "length_ang": 1.799, "bond_order": 0.41, "charge": -0.64, "hydrogen_bonds_accepted": 1, "angle_from_the_leaving_atom": 88}, {"atoms": "Si2–F5", "group": "F", "length_ang": 1.738, "bond_order": 0.46, "charge": -0.69, "hydrogen_bonds_accepted": 0, "angle_from_the_leaving_atom": 90}, {"atoms": "Si2–F6", "group": "F", "length_ang": 1.859, "bond_order": 0.37, "charge": -0.62, "hydrogen_bonds_accepted": 1, "angle_from_the_leaving_atom": 88}, {"atoms": "Si2–H10", "group": "H", "length_ang": 1.5, "bond_order": 0.78, "charge": -0.3, "angle_from_the_leaving_atom": 175}]}, {"point": "saddle 2", "what": "Between the two ends of its descents, Si2–H4 breaks and H12 moves from O7 to H4.", "unstable_mode_per_cm": "655i", "that_mode_mostly_changes": ["O7–H12", "H4–H12"], "free_energy_at_25_C_kJ_per_mol": {"ωB97M-V": 41.0, "PBE0-D3(BJ)": 39.2, "r²SCAN-D4": 16.7, "LC-ωPBE-D3(BJ)": 48.3, "CCSD(T)": 54.6, "ωB97M-V in C-PCM": 41.5}, "energy_without_thermal_terms_by_ωB97M-V_kJ_per_mol": -36.0, "centre": "Si2", "centre's_charge": 1.66, "centre's_neighbours": [{"atoms": "Si2–H4", "group": "H, which leaves", "length_ang": 1.673, "bond_order": 0.37, "charge": -0.25}, {"atoms": "Si2–F1", "group": "F", "length_ang": 1.71, "bond_order": 0.49, "charge": -0.66, "hydrogen_bonds_accepted": 0, "angle_from_the_leaving_atom": 83}, {"atoms": "Si2–F3", "group": "F", "length_ang": 1.739, "bond_order": 0.46, "charge": -0.63, "hydrogen_bonds_accepted": 1, "angle_from_the_leaving_atom": 87}, {"atoms": "Si2–F5", "group": "F", "length_ang": 1.739, "bond_order": 0.46, "charge": -0.63, "hydrogen_bonds_accepted": 1, "angle_from_the_leaving_atom": 88}, {"atoms": "Si2–F6", "group": "F", "length_ang": 1.709, "bond_order": 0.49, "charge": -0.66, "hydrogen_bonds_accepted": 0, "angle_from_the_leaving_atom": 83}, {"atoms": "Si2–H10", "group": "H", "length_ang": 1.491, "bond_order": 0.8, "charge": -0.29, "angle_from_the_leaving_atom": 178}], "other_changing_bonds": [{"atoms": "H4–H12", "length_ang": 0.962, "bond_order": 0.43}, {"atoms": "O7–H12", "length_ang": 1.279, "bond_order": 0.38}]}, {"point": "the products' complex", "molecules": "SiHF₄⁻ + H₂ + 3 H₂O", "free_energy_at_25_C_kJ_per_mol": {"ωB97M-V": -111.8, "PBE0-D3(BJ)": -97.6, "r²SCAN-D4": -116.1, "LC-ωPBE-D3(BJ)": -99.4, "CCSD(T)": -111.1, "ωB97M-V in C-PCM": -114.9}, "energy_without_thermal_terms_by_ωB97M-V_kJ_per_mol": -157.4, "centre": "Si2", "centre's_charge": 1.81, "centre's_neighbours": [{"atoms": "Si2–H4", "group": "H₂, which leaves", "length_ang": 4.419, "bond_order": 0, "charge": 0.0}, {"atoms": "Si2–F1", "group": "F", "length_ang": 1.694, "bond_order": 0.52, "charge": -0.66, "hydrogen_bonds_accepted": 0}, {"atoms": "Si2–F3", "group": "F", "length_ang": 1.648, "bond_order": 0.58, "charge": -0.59, "hydrogen_bonds_accepted": 1}, {"atoms": "Si2–F5", "group": "F", "length_ang": 1.639, "bond_order": 0.6, "charge": -0.6, "hydrogen_bonds_accepted": 0}, {"atoms": "Si2–F6", "group": "F", "length_ang": 1.728, "bond_order": 0.48, "charge": -0.63, "hydrogen_bonds_accepted": 1}, {"atoms": "Si2–H10", "group": "H", "length_ang": 1.471, "bond_order": 0.83, "charge": -0.24}]}], "barrier": {"at_25_C_kJ_per_mol": {"ωB97M-V": 41.0, "PBE0-D3(BJ)": 39.2, "r²SCAN-D4": 34.6, "LC-ωPBE-D3(BJ)": 48.3, "CCSD(T)": 54.6, "ωB97M-V in C-PCM": 41.6}, "range_over_the_methods_kJ_per_mol": 20.0, "that_range_as_percent_of_ωB97M-V's_barrier": 49, "by_ωB97M-V_it_runs": "from the separate reactants to saddle 2", "its_parts_by_ωB97M-V_kJ_per_mol": {"energy_in_a_vacuum": -17.6, "the_continuum": -18.5, "zero_point_energy": 13.5, "thermal_enthalpy": -9.0, "minus_T_times_entropy": 72.5}, "the_same_rise_by_the_structures'_B3LYP-D4_kJ_per_mol": 59.1}, "rates": [{"celsius": 25, "barrier_by_ωB97M-V_kJ_per_mol": 41.0, "log10_of_the_rate_per_second_with_1_mol_per_L_of_etchant": {"ωB97M-V": 5.6, "PBE0-D3(BJ)": 5.9, "r²SCAN-D4": 6.7, "LC-ωPBE-D3(BJ)": 4.3, "CCSD(T)": 3.2, "ωB97M-V in C-PCM": 5.5}, "log10_of_the_dilute_rate_constant_from_the_separate_reactants_by_ωB97M-V_L_per_mol_s": 5.6}, {"celsius": 80, "barrier_by_ωB97M-V_kJ_per_mol": 53.2, "log10_of_the_rate_per_second_with_1_mol_per_L_of_etchant": {"ωB97M-V": 5.0, "PBE0-D3(BJ)": 5.3, "r²SCAN-D4": 6.3, "LC-ωPBE-D3(BJ)": 3.9, "CCSD(T)": 3.0, "ωB97M-V in C-PCM": 4.9}}], "other_minima": [{"point": "intermediate 3", "what": "an adduct", "molecules": "SiH₄OF₂ + HF₂⁻ + 2 H₂O", "free_energy_at_25_C_kJ_per_mol": {"ωB97M-V": 20.4, "PBE0-D3(BJ)": 16.2, "r²SCAN-D4": 12.4, "LC-ωPBE-D3(BJ)": 20.4, "CCSD(T)": 30.6, "ωB97M-V in C-PCM": 11.1}, "energy_without_thermal_terms_by_ωB97M-V_kJ_per_mol": -48.2, "centre": "Si2", "centre's_charge": 1.46, "centre's_neighbours": [{"atoms": "Si2–H4", "group": "H, which leaves", "length_ang": 1.474, "bond_order": 0.86, "charge": -0.23}, {"atoms": "Si2–F1", "group": "F", "length_ang": 1.697, "bond_order": 0.5, "charge": -0.66, "hydrogen_bonds_accepted": 0, "angle_from_the_leaving_atom": 94}, {"atoms": "Si2–F3", "group": "F", "length_ang": 1.646, "bond_order": 0.58, "charge": -0.61, "hydrogen_bonds_accepted": 0, "angle_from_the_leaving_atom": 116}, {"atoms": "Si2–O8", "group": "OH₂", "length_ang": 1.938, "bond_order": 0.4, "charge": -0.74, "hydrogen_bonds_accepted": 0, "angle_from_the_leaving_atom": 86}, {"atoms": "Si2–H10", "group": "H", "length_ang": 1.474, "bond_order": 0.86, "charge": -0.23, "angle_from_the_leaving_atom": 127}]}], "net_reaction": {"about": "That bond's reaction with the neutral reagent, between separate molecules in the continuum with no explicit water, each at 1 mol/L but for water, which is pure. Against eight measured equilibria, ωB97M-V's net reactions are 28 kJ/mol (109%) too favourable for the four in which HF replaces a borate's OH, and 6 (47%) off on average for the rest. Against the NBS tables (Wagman et al., J. Phys. Chem. Ref. Data 11, Suppl. 2, 1982), ωB97M-V in SMD hydrates a lone HF 14 kJ/mol (43%) too weakly, and a water 4 kJ/mol (16%) too strongly, which by itself makes the side with HF too high.", "smiles": "F + F[SiH2]F >> F[SiH](F)F + [H][H]", "free_energy_at_25_C_kJ_per_mol": {"ωB97M-V": -117.3, "PBE0-D3(BJ)": -109.4, "r²SCAN-D4": -126.5, "LC-ωPBE-D3(BJ)": -111.1, "CCSD(T)": -118.5, "ωB97M-V in C-PCM": -122.2}, "energy_without_thermal_terms_by_ωB97M-V_kJ_per_mol": -113.6}, "other_saddles_or_held_points": {"about": "These are the structures' own B3LYP-D4 energies, with no thermal terms, above the reactants' complex. None is on the paths above.", "list": [{"between": ["intermediate 3", "an adduct"], "is_a_saddle": true, "energy_kJ_per_mol": -5.1, "changing_bonds_ang": ["Si–F 2.31"]}, {"between": ["intermediate 3", "intermediate 1"], "is_a_saddle": true, "energy_kJ_per_mol": -4.9, "changing_bonds_ang": ["Si–F 2.89", "Si–O 2.52", "F–H 1.15", "F–H 1.14"]}, {"between": ["the reactants' complex", "intermediate 3"], "is_a_saddle": false, "energy_kJ_per_mol": 2.6, "changing_bonds_ang": ["Si–O 3.37"]}, {"between": ["the products' complex", "an adduct"], "is_a_saddle": true, "energy_kJ_per_mol": 30.3, "changing_bonds_ang": ["Si–H 1.76", "H–H 0.92", "F–H 1.62", "F–H 1.26"]}, {"between": ["the products' complex", "intermediate 1"], "is_a_saddle": true, "energy_kJ_per_mol": 38.1, "changing_bonds_ang": ["Si–H 1.78", "H–H 0.92", "F–H 1.27"]}, {"between": ["intermediate 1", "a side reaction's product"], "is_a_saddle": true, "energy_kJ_per_mol": 76.9, "changing_bonds_ang": ["F–Si 3.52", "Si–O 2.03"]}]}, "starts_in_the_search": 8705, "series": ["Si–H, with H or F on the centre, in which what changes is the number of F groups on the centre", "SiHF₂–H with each etchant"], "structures_ang": {"the separate cluster": ["F -1.244 -0.933 -0.143", "Si 0.039 0.036 -0.063", "F 0.400 0.158 1.502", "H 1.159 -0.624 -0.744", "H -0.354 1.363 -0.552"], "the reactants' complex": ["F -1.762 1.407 -2.517", "Si -1.278 0.460 -1.280", "F -2.066 -0.917 -1.658", "H 0.148 0.221 -1.478", "F 1.275 2.590 1.219", "F -0.004 2.725 -0.677", "O 1.272 0.189 2.249", "O 0.707 -3.024 -0.994", "O -0.465 -1.164 0.677", "H -1.900 0.999 -0.076", "H 0.604 2.664 0.222", "H 2.170 -0.164 2.159", "H 1.311 1.107 1.867", "H 0.729 -2.573 -1.851", "H 0.288 -2.371 -0.385", "H -1.196 -1.457 1.242", "H 0.168 -0.691 1.282"], "held point 1": ["F 0.130 -2.633 -2.871", "Si -0.040 -2.060 -1.371", "F 0.345 -0.501 -1.478", "H 0.945 -2.739 -0.522", "F -0.440 -1.109 1.738", "F 1.683 -0.268 1.784", "O 1.986 1.896 0.251", "O -2.233 0.550 0.687", "O -0.670 2.704 -0.227", "H -1.456 -2.180 -1.009", "H 1.905 1.080 0.802", "H 2.391 1.597 -0.577", "H 0.636 -0.684 1.764", "H -2.638 0.072 -0.052", "H -1.586 -0.088 1.079", "H -1.216 1.944 0.076", "H 0.258 2.420 -0.074"], "intermediate 1": ["F -0.287 -1.012 -2.223", "Si 0.327 -1.703 -0.731", "F 0.908 -2.370 0.773", "H 0.413 -3.030 -1.375", "F -1.115 -1.333 0.009", "F 0.397 1.890 1.935", "O 1.230 -0.620 2.913", "O -0.651 1.684 -2.196", "O -1.397 1.453 0.387", "H 1.372 -0.659 -0.681", "H -1.530 0.486 0.397", "H 1.118 -1.240 2.165", "H 0.950 0.247 2.561", "H -0.471 0.726 -2.318", "H 0.205 2.120 -2.330", "H -0.360 1.716 1.263", "H -1.111 1.644 -0.549"], "saddle 1": ["F -2.161 1.449 1.556", "Si -1.469 -0.116 1.313", "F -2.959 -0.905 1.239", "H -1.290 0.186 -0.136", "F -0.564 -1.626 1.048", "F 0.506 0.887 1.419", "O -0.084 1.399 -2.281", "O 1.458 -1.992 -0.647", "O 1.781 0.619 -0.538", "H -1.190 -0.246 2.766", "H 1.159 0.775 0.447", "H -0.207 2.359 -2.354", "H -0.807 1.098 -1.698", "H 0.708 -1.952 -0.005", "H 2.145 -2.519 -0.210", "H 1.786 -0.381 -0.654", "H 1.187 0.966 -1.265"], "intermediate 2": ["F -0.226 1.664 2.773", "Si 0.519 0.441 1.801", "F -1.078 -0.346 1.541", "H 0.282 1.246 0.540", "F 2.094 1.154 1.975", "F 1.272 -0.880 0.732", "O 0.375 1.337 -2.047", "O -2.013 -1.494 -0.628", "O 0.349 -1.195 -1.545", "H 0.749 -0.467 2.972", "H 0.794 -1.115 -0.619", "H 1.216 1.698 -2.374", "H 0.374 1.523 -1.081", "H -1.767 -1.035 0.218", "H -2.681 -0.929 -1.048", "H -0.641 -1.362 -1.308", "H 0.384 -0.240 -1.902"], "saddle 2": ["F 2.693 0.310 -1.321", "Si 1.894 -0.167 0.114", "F 0.856 -0.702 1.403", "H 0.710 -0.679 -0.952", "F 1.085 1.371 0.159", "F 2.464 -1.768 -0.071", "O -1.512 -0.392 -0.969", "O -1.772 -1.272 1.534", "O -1.350 2.241 -0.574", "H 2.983 0.266 1.035", "H -0.415 2.071 -0.317", "H -0.242 -0.542 -0.943", "H -1.606 0.601 -0.893", "H -1.916 -2.226 1.630", "H -1.302 2.792 -1.370", "H -0.798 -1.148 1.609", "H -1.773 -0.755 -0.074"], "the products' complex": ["F 1.082 2.120 1.970", "Si -0.084 0.891 1.973", "F -0.937 1.688 0.809", "H 3.064 1.006 -1.127", "F 1.016 -0.179 1.399", "F -1.276 -0.360 1.941", "O -0.749 1.312 -2.053", "O -1.135 -2.358 0.079", "O 0.388 -1.223 -1.916", "H -0.343 1.087 3.408", "H 1.271 -1.094 -1.537", "H -0.850 1.534 -1.112", "H 2.303 1.022 -1.120", "H -1.243 -1.659 0.758", "H -2.033 -2.544 -0.236", "H -0.135 -1.658 -1.198", "H -0.339 0.416 -2.039"], "intermediate 3": ["F 2.422 1.988 -2.341", "Si 1.070 1.089 -1.848", "F 1.497 1.157 -0.260", "H 1.487 -0.127 -2.569", "F -2.098 1.309 0.210", "F -1.425 0.938 2.366", "O 0.134 -2.160 -0.068", "O -0.491 0.062 -1.328", "O 0.185 -1.207 2.475", "H 0.104 2.106 -2.301", "H -1.753 1.124 1.335", "H 0.158 -1.866 0.881", "H -0.540 -2.855 -0.107", "H -0.293 -0.817 -0.875", "H -1.149 0.549 -0.741", "H -0.379 -0.396 2.463", "H 1.072 -0.894 2.708"]}, "run_times": ["search by a learned potential (OrbMol-v2) plus a model of solvation, 2 runs (12 to 17 atoms): 333 to 740 s each on 16 vCPUs (AMD EPYC).", "convergence of saddles, with the descents to their ends, by B3LYP-D4 in C-PCM water, in PySCF, 9 runs (17 atoms): 303 to 827 s each on 4 vCPUs (AMD EPYC).", "relaxation of the lowest candidates by B3LYP-D4 in C-PCM water, in PySCF, 10 runs (2 to 17 atoms): 12 to 588 s each on 4 vCPUs (AMD EPYC).", "vibrations by B3LYP-D4 in C-PCM water, in PySCF, 8 runs (17 atoms): 121 to 210 s each on 16 vCPUs (AMD EPYC, Intel Xeon).", "def2-TZVPD single points in PySCF, in four functionals in SMD water, and in ωB97M-V also in C-PCM and a vacuum, 15 runs (2 to 17 atoms): 5 to 412 s each on 4 vCPUs (AMD EPYC, Intel Xeon).", "search by a learned potential (OrbMol-v2) plus a model of solvation, 4 runs (2 to 5 atoms): 11 to 21 s each on 4 vCPUs (AMD EPYC).", "vibrations by B3LYP-D4 in C-PCM water, in PySCF, 5 runs (2 to 12 atoms): 4 to 189 s each on 4 vCPUs (AMD EPYC)."]}